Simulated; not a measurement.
{"formula": "MgNi2", "space_group": "P6_3/mmc", "property": "orbital make-up of the electronic states", "method": {"name": "r²SCAN, with Löwdin's projections of the states", "program": "our DFT code", "known_error": "In our tests on 61 crystals, our DFT code and VASP agreed within 0.05 eV on a centre and 1 point on a share nine times in ten, but another choice of orbitals often changes a share by 10 to 60% of itself, and typically moves a centre by 0.1 eV, or by 0.3 for an early metal's d and 0.7 for a metal's p."}, "notes": ["Our DFT code projects the states on free atoms' orbitals, made orthogonal by Löwdin's method, and our own script averages over energy, so counts and shares are approximate.", "A shell's centre is the mean energy of the middle 80% of its filled states, over all its element's atoms, and its marks are the means around their 10% and 90% points. Its count includes its share of the bonds, so a formally empty shell has one too.", "Energies are from the Fermi level, and states are counted down to −12 eV. A shell may have gaps between its marks, so its centre is a mean and needn't be a level. Weight in a distant band can pull a mark far out, and the centre too.", "Densities of states are of both spins, and are converged to about 5%, except beside narrow peaks and in dips. Those at the Fermi level are averaged over about 0.1 eV, so beside a steep edge they take in its tail.", "The rest of the states lies in shells that aren't named, such as most elements' outer s, or in no orbital, as between the atoms. Most metals' empty p shells aren't projected on, so their neighbours' counts and shares take in part of that weight.", "The remaining notes are on the crystal's structure and ground state.", "A crystal with this formula and space group has been made, but this one began from another, predicted structure, and needn't have the same arrangement of atoms."], "caution": "The crystal's structure or ground state is in some doubt; see the notes after the results.", "values": {"filled_shells": {"Ni 3d": {"electrons_per_atom": 8.9, "centre_eV": -2.02, "lower_mark_eV": -3.6, "upper_mark_eV": -0.7}}, "states_at_the_fermi_level_per_eV_per_atom": 1.05, "mean_states_per_eV_per_atom_in_ranges_from_the_fermi_level": {"−1.5 to 0 eV": 1.55, "−0.3 to 0 eV": 0.71, "0 to 0.3 eV": 0.82, "0 to 1.5 eV": 0.53}, "shares_at_the_fermi_level_percent": {"Ni 3d": 85, "the rest": 15}, "states_at_the_fermi_level_per_eV_per_atom_of_its_element": {"Ni 3d": 1.34}}, "structure": {"cell": {"a": 4.778, "c": 7.788}, "sites": [["Mg", "4f", "1/3", "2/3", 0.0638], ["Ni", "2a", 0, 0, 0], ["Ni", "6h", 0.8306, 0.6612, 0.25]], "relaxed_in": "r²SCAN", "starting_structure": "a calculated one from the Alexandria database"}, "ground_state": {"method": "r²SCAN", "program": "our DFT code", "energy_above_hull_meV_per_atom": 0, "magnetic_order": "ferromagnetic", "kind_of_order_is_decided_in_this_method": false}, "notes_on_the_results": {"notes": ["Within 1.5 eV of the Fermi level the density of states, per eV and atom and averaged over about 0.1 eV, is highest (2.22) at −1.10 eV. Within 1.5 eV of the Fermi level it is lowest (0.38) at the upper end of that range.", "The remaining notes are on the crystal's structure and ground state.", "The magnetic order is undecided, since the lowest states are too close to rank with confidence. DFT often gives a metal weak moments that the real one lacks, so this one's may not be real."]}, "run_times": {"this_property": ["Our DFT code, r²SCAN single point with density of states, 2 runs (12 atoms, 2,304-point k-mesh for the density of states, spin-polarised): 59 s (405 k-points) and 96 s (1,183 k-points) on 16 vCPUs (Intel Xeon)."]}}